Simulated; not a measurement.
{"formula": "TlSc(SO4)2", "space_group": "P-3m1", "property": "orbital make-up of the electronic states", "method": {"name": "r²SCAN, with Löwdin's projections of the states", "program": "our DFT code", "known_error": "In our tests on 61 crystals, our DFT code and VASP agreed within 0.05 eV on a centre and 1 point on a share nine times in ten, but another choice of orbitals often changes a share by 10 to 60% of itself, and typically moves a centre by 0.1 eV, or by 0.3 for an early metal's d and 0.7 for a metal's p."}, "notes": ["Our DFT code projects the states on free atoms' orbitals, made orthogonal by Löwdin's method, and our own script averages over energy, so counts and shares are approximate.", "A shell's centre is the mean energy of the middle 80% of its filled states, over all its element's atoms, and its marks are the means around their 10% and 90% points. Its count includes its share of the bonds, so a formally empty shell has one too.", "What a shell has below the lowest energy that is counted, as in the 2s bands of N, O and F, is left out, so its count can be short.", "Energies are from the valence-band top, and states are counted down to −12 eV, or −17 for Tl 6s. A shell may have gaps between its marks, so its centre is a mean and needn't be a level. Weight in a distant band can pull a mark far out, and the centre too.", "The shares of the highest filled and the lowest empty state are means over any states that are degenerate with them. Those within 0.3 eV can differ, since a flatter band nearby can outweigh that state.", "The rest of the states lies in shells that aren't named, such as most elements' outer s, or in no orbital, as between the atoms. Most metals' empty p shells aren't projected on, so their neighbours' counts and shares take in part of that weight.", "The d shell of Sc is wide enough to take in part of the neighbours' states, so its weight in the filled states can be too high.", "These states are calculated without spin–orbit coupling, which would split Tl 6p.", "The remaining notes are on the crystal's structure and ground state.", "The gap in r²SCAN is typically 20 to 30% too narrow, by our tests."], "structure": {"cell": {"a": 5.263, "c": 7.964}, "sites": [["Tl", "1a", 0, 0, 0], ["Sc", "1b", 0, 0, 0.5], ["S", "2d", "1/3", "2/3", 0.2775], ["O", "2d", "1/3", "2/3", 0.0957], ["O", "6i", 0.1811, 0.8189, 0.3431]], "relaxed_in": "r²SCAN", "starting_structure": "a calculated one from the Materials Cloud three-dimensional crystals database, as copied in the data set Massive Atomic Diversity"}, "values": {"filled_shells": {"Tl 6s": {"electrons_per_atom": 2.0, "centre_eV": -1.7, "lower_mark_eV": -3.8, "upper_mark_eV": -0.4}, "Tl 6p": {"electrons_per_atom": 0.4, "centre_eV": -3.25, "lower_mark_eV": -7.6, "upper_mark_eV": -1.5}, "Sc 3d": {"electrons_per_atom": 1.2, "centre_eV": -4.13, "lower_mark_eV": -8.4, "upper_mark_eV": -0.8}, "S 3p": {"electrons_per_atom": 1.2, "centre_eV": -6.08, "lower_mark_eV": -7.0, "upper_mark_eV": -3.5}, "O 2p": {"electrons_per_atom": 4.9, "centre_eV": -2.76, "lower_mark_eV": -6.9, "upper_mark_eV": -0.2}}, "shares_within_0.3_eV_of_the_valence_band_top_percent": {"O 2p": 97, "Tl 6s": 1, "the rest": 1}, "shares_within_0.3_eV_of_the_conduction_band_bottom_percent": {"Sc 3d": 85, "S 3p": 5, "O 2p": 5, "the rest": 4}, "shares_of_the_highest_filled_state_percent": {"O 2p": 98, "Sc 3d": 1, "the rest": 1}, "shares_of_the_lowest_empty_state_percent": {"Sc 3d": 83, "S 3p": 7, "O 2p": 3, "Tl 6p": 1, "the rest": 6}}, "ground_state": {"method": "r²SCAN", "program": "our DFT code", "energy_above_hull_meV_per_atom": 9, "magnetic_order": "none"}, "notes_on_the_results": {"notes": ["The remaining notes are on the crystal's structure and ground state.", "The crystal lies 9 meV per atom above another structure of this formula, one built by analogy with a form of TlScSe₂O₈, in space group C2/m."]}, "run_times": {"this_property": ["Our DFT code, r²SCAN single point with density of states (12 atoms, 144 k-points, 1,008-point k-mesh for the density of states): 10 s on 16 vCPUs (AMD EPYC)."]}}